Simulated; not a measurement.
{"formula": "Pt3Bi2S2", "space_group": "I2_13", "property": "orbital make-up of the electronic states", "method": {"name": "r²SCAN, with Löwdin's projections of the states", "program": "our DFT code", "known_error": "In our tests on 61 crystals, our DFT code and VASP agreed within 0.05 eV on a centre and 1 point on a share nine times in ten, but another choice of orbitals often changes a share by 10 to 60% of itself, and typically moves a centre by 0.1 eV, or by 0.3 for an early metal's d and 0.7 for a metal's p."}, "notes": ["Our DFT code projects the states on free atoms' orbitals, made orthogonal by Löwdin's method, and our own script averages over energy, so counts and shares are approximate.", "A shell's centre is the mean energy of the middle 80% of its filled states, over all its element's atoms, and its marks are the means around their 10% and 90% points. Its count includes its share of the bonds, so a formally empty shell has one too.", "Energies are from the Fermi level, and states are counted down to −12 eV, or −17 for Bi 6s, Bi 6p and S 3p. A shell may have gaps between its marks, so its centre is a mean and needn't be a level. Weight in a distant band can pull a mark far out, and the centre too.", "Densities of states are of both spins, and are converged to about 5%, except beside narrow peaks and in dips. Those at the Fermi level are averaged over about 0.1 eV, so beside a steep edge they take in its tail.", "The rest of the states lies in shells that aren't named, such as most elements' outer s, or in no orbital, as between the atoms. Most metals' empty p shells aren't projected on, so their neighbours' counts and shares take in part of that weight.", "These states are calculated without spin–orbit coupling, which would split Bi 6p and Pt 5d."], "caution": "The crystal's structure or ground state is in some doubt; see the notes after the results.", "values": {"filled_shells": {"Pt 5d": {"electrons_per_atom": 8.9, "centre_eV": -3.5, "lower_mark_eV": -5.8, "upper_mark_eV": -1.6}, "Bi 6s": {"electrons_per_atom": 1.9, "centre_eV": -11.3, "lower_mark_eV": -12.1, "upper_mark_eV": -4.7}, "Bi 6p": {"electrons_per_atom": 2.8, "centre_eV": -3.79, "lower_mark_eV": -6.3, "upper_mark_eV": -0.7}, "S 3p": {"electrons_per_atom": 4.5, "centre_eV": -4.46, "lower_mark_eV": -6.9, "upper_mark_eV": -1.4}}, "states_at_the_fermi_level_per_eV_per_atom": 0.19, "mean_states_per_eV_per_atom_in_ranges_from_the_fermi_level": {"−1.5 to 0 eV": 0.46, "−0.3 to 0 eV": 0.2, "0 to 0.3 eV": 0.23, "0 to 1.5 eV": 0.35}, "shares_at_the_fermi_level_percent": {"Bi 6p": 46, "Pt 5d": 28, "S 3p": 12, "Bi 6s": 3, "the rest": 11}, "states_at_the_fermi_level_per_eV_per_atom_of_its_element": {"Pt 5d": 0.12, "Bi 6s": 0.022, "Bi 6p": 0.31, "S 3p": 0.078}}, "structure": {"cell": {"a": 8.495}, "sites": [["Pt", "12b", 0.2916, 0, 0.25], ["Bi", "8a", 0.0087, 0.0087, 0.0087], ["S", "8a", 0.273, 0.273, 0.273]], "relaxed_in": "r²SCAN", "starting_structure": "a measured one from the Crystallography Open Database"}, "ground_state": {"method": "r²SCAN", "program": "our DFT code", "energy_above_hull_meV_per_atom": 51, "magnetic_order": "none"}, "notes_on_the_results": {"notes": ["Within 1.5 eV of the Fermi level the density of states, per eV and atom and averaged over about 0.1 eV, is highest (1.14) at the lower end of that range. Within 1.5 eV of the Fermi level it is lowest (0.14) at +0.50 eV.", "The remaining notes are on the crystal's structure and ground state.", "Learned potentials relaxed some other structures of this formula and put them higher, and DFT didn't calculate them, so one may still be lower.", "Spin–orbit coupling takes the ground state's density of states at the Fermi level from 0.19 to 0.25 per eV per atom."]}, "run_times": {"this_property": ["Our DFT code, r²SCAN single point with density of states (14 atoms, 6×6×6 k-mesh, 11×11×11 k-mesh for the density of states): 34 s on 16 vCPUs (AMD EPYC)."]}}